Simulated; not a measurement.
{"formula": "CaB2C6", "space_group": "Fmm2", "property": "phonon spectrum", "method": {"name": "harmonic phonons by finite displacements in r²SCAN", "program": "The DFT code for the forces and phonopy 4.13 for the interpolation, with our own scripts for the force constants and sums", "known_error": "In our tests of r²SCAN on insulators without moments, the highest optical frequency at Γ, without any longitudinal shift, was typically 1.3% from the measured one (91 crystals) and the entropy at 298 K 1.2% (62), with nine in ten within about 6 and 4%, but one soft polar mode was 30% too low."}, "notes": ["The force constants are from frozen waves at 5 distinct wavevectors, on a superlattice that is at least 10 Å across.", "The LO–TO splitting is from Born charges and ε∞ found by perturbation theory with r²SCAN.", "The optical frequencies at Γ are without the shift of the longitudinal modes.", "The sums over the modes are given whether or not the crystal survives to each temperature, and leave out anharmonicity and thermal expansion.", "An instability between the calculated wavevectors could be missed, as could a weak one to a uniform strain.", "The Debye temperature is that of a Debye spectrum with the same mean frequency, and can lie far from the usual one, which rests on the sound waves.", "Wavevectors q are in the reciprocal axes of the conventional cell. After ≡ comes the shortest equivalent one."], "caution": "Some of these results are doubtful; see the notes after them.", "values": {"has_imaginary_modes": false, "highest_frequency_cm-1": 1461, "optical_frequencies_at_gamma_cm-1": [108, 129, 317, 391, 452, 477, 531, 562, 596, 596, 655, 697, 853, 1130, 1143, 1164, 1178, 1187, 1199, 1217, 1258, 1267, 1401, 1424], "highest_longitudinal_frequency_at_gamma_cm-1": 1461, "frequencies_at_zone_boundary_cm-1": {"q = (0, 1, 0)": [63, 74, 99, 118, 221, 333, 382, 461, 466, 531, 562, 596, 597, 656, 696, 855, 1130, 1146, 1161, 1177, 1190, 1197, 1218, 1258, 1267, 1400, 1424], "q = (0, 0, 1)": [86, 97, 137, 224, 332, 339, 350, 408, 448, 657, 668, 716, 740, 755, 775, 807, 827, 951, 958, 1177, 1184, 1185, 1262, 1307, 1387, 1413, 1428], "q = (1/2, 1/2, 1/2)": [90, 104, 176, 235, 307, 378, 381, 431, 431, 677, 678, 696, 697, 775, 775, 810, 811, 957, 957, 1183, 1184, 1249, 1249, 1323, 1324, 1425, 1426], "q = (1, 0, 0) ≡ (0, 1, 1)": [91, 126, 249, 255, 266, 321, 355, 407, 447, 657, 663, 715, 741, 753, 777, 808, 829, 952, 958, 1179, 1180, 1189, 1263, 1309, 1387, 1409, 1423]}, "dispersion_cm-1": {"(ζ, 0, 0)": {"ζ = 0": [0, 0, 0, 123, 129, 317, 392, 452, 477, 531, 563, 596, 596, 655, 697, 853, 1130, 1143, 1178, 1187, 1192, 1199, 1217, 1258, 1267, 1401, 1461], "ζ = 1/2*": [94, 108, 122, 272, 314, 335, 419, 441, 543, 596, 598, 630, 735, 784, 814, 840, 842, 863, 1086, 1108, 1185, 1190, 1304, 1330, 1346, 1391, 1438], "ζ = 1": [91, 126, 249, 255, 266, 321, 355, 407, 447, 657, 663, 715, 741, 753, 777, 808, 829, 952, 958, 1179, 1180, 1189, 1263, 1309, 1387, 1409, 1423]}, "(0, ζ, 0)": {"ζ = 0": [0, 0, 0, 108, 129, 391, 396, 453, 477, 531, 562, 596, 597, 656, 697, 856, 1130, 1143, 1164, 1178, 1187, 1199, 1217, 1258, 1267, 1401, 1424], "ζ = 1/2*": [43, 47, 112, 117, 141, 372, 387, 457, 472, 531, 562, 596, 597, 656, 696, 856, 1130, 1144, 1163, 1178, 1189, 1198, 1217, 1258, 1267, 1400, 1424], "ζ = 1": [63, 74, 99, 118, 221, 333, 382, 461, 466, 531, 562, 596, 597, 656, 696, 855, 1130, 1146, 1161, 1177, 1190, 1197, 1218, 1258, 1267, 1400, 1424]}, "(0, 0, ζ)": {"ζ = 0": [0, 0, 0, 108, 141, 317, 391, 452, 477, 531, 562, 596, 596, 655, 697, 853, 1130, 1143, 1164, 1178, 1187, 1202, 1217, 1258, 1267, 1424, 1447], "ζ = 1/2*": [30, 87, 126, 232, 299, 363, 366, 372, 414, 533, 623, 641, 674, 706, 730, 845, 985, 1055, 1065, 1172, 1185, 1196, 1262, 1295, 1334, 1407, 1449], "ζ = 1": [86, 97, 137, 224, 332, 339, 350, 408, 448, 657, 668, 716, 740, 755, 775, 807, 827, 951, 958, 1177, 1184, 1185, 1262, 1307, 1387, 1413, 1428]}}, "density_of_states": {"bin_width_cm-1": 100, "percent_of_modes": [3, 8, 6, 8, 7, 5, 9, 9, 7, 3, 4, 11, 7, 8, 5]}, "mean_frequency_cm-1": 764, "mean_frequency_by_element_cm-1": {"Ca": 169, "B": 855, "C": 833}, "debye_temperature_of_the_mean_frequency_K": 1466, "widest_gap_cm-1": 0, "zero_point_energy_meV_per_atom": 142.1, "vibrational_free_energy_meV_per_atom": {"50 K": 142, "100 K": 141, "200 K": 137, "298 K": 130, "600 K": 84, "1000 K": -19}, "vibrational_entropy_J_per_K_mol_atoms": {"50 K": 0.6, "100 K": 2.1, "200 K": 5.6, "298 K": 9.2, "600 K": 19.5, "1000 K": 29.9}, "isochoric_heat_capacity_J_per_K_mol_atoms": {"50 K": 1.3, "100 K": 3.3, "200 K": 7.3, "298 K": 10.9, "600 K": 18.4, "1000 K": 22.1}, "isochoric_specific_heat_at_298_K_J_per_g_K": 0.736, "mean_on_site_force_constant_N_per_m": {"Ca": 90, "B": 562, "C": 596}, "rms_displacement_along_one_axis_at_298_K_Å": null, "rms_displacement_along_one_axis_at_0_K_Å": null, "rms_displacement_by_axis_at_298_K_Å": null}, "structure": {"cell": {"a": 5.145, "b": 8.849, "c": 9.01}, "sites": [["Ca", "4a", 0, 0, 0], ["B", "8c", 0, 0.2422, 0.336], ["C", "8b", 0.25, 0.25, 0.0841], ["C", "8b", 0.25, 0.25, 0.4234], ["C", "8c", 0, 0.2483, 0.1648]], "relaxed_in": "r²SCAN", "starting_structure": "a calculated one from the Materials Project"}, "ground_state": {"method": "r²SCAN", "program": "dft", "energy_above_hull_meV_per_atom": 42, "magnetic_order": "none"}, "notes_on_the_results": {"notes": ["No mode is imaginary at the wavevectors that were calculated. Between them the interpolation dips to 13i cm⁻¹ in a few modes, which is probably its own error. Calculated directly at q = (0, 0, 1/4), where it gave 13i, the lowest mode is 23 cm⁻¹.", "The zone's boundary is listed only where a wave doubles the cell. The softest mode there has 77% of its kinetic energy on C and 23% on B, and moves the atoms mostly along a.", "The spectrum has no gap wider than 6 cm⁻¹.", "The displacements are unsettled and may be far off, and the sums at 50 to 200 K are less sure than the rest, since they rest on the longest waves, which the interpolation makes too soft.", "The dispersion's lines are in the reciprocal axes of the conventional cell, and run from Γ up to the wave that doubles the primitive cell. A point with * is interpolated, which is least sure for the lowest branches, and can make a real mode imaginary. At ζ = 0 the longitudinal modes have their shift for that direction. Here the interpolation may well make the lowest modes too soft.", "The remaining notes are on the crystal's structure and ground state.", "At its size, the gap in r²SCAN is typically 20 to 40% too narrow, by our tests, and can be under half the real one."]}, "run_times": {"this_property": ["r²SCAN single point (9 atoms, 8×8×8 k-mesh): 13 s on 4 vCPUs (AMD EPYC).", "r²SCAN single point, 81 runs: from 7 s (9 atoms, 8×8×8 k-mesh) to 55 s (72 atoms, 64 k-points) on 16 vCPUs (AMD EPYC), summing to 23 min.", "r²SCAN DFPT permittivity and Born charges with their ground state (9 atoms, 360 k-points, 1,080-point k-mesh for the density and further k-points of its own for the field's response): 36 s on 16 vCPUs (AMD EPYC).", "phonopy, phonon spectrum and thermal properties from given force constants (9 atoms): 4 s on 4 vCPUs (AMD EPYC).", "phonopy, phonon density of states from given force constants (9 atoms): 3 s on 4 vCPUs (AMD EPYC).", "phonopy, phonon dispersion from given force constants (9 atoms): 2 s on 4 vCPUs (AMD EPYC).", "Together these used 6.3 vCPU-hours."]}}